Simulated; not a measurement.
{"formula": "SrBiO(AsO4)", "space_group": "P-1", "property": "dielectric response", "method": {"name": "r²SCAN perturbation theory, at 0 K", "program": "dft", "known_error": "In our tests of r²SCAN on salts of Pb or Bi, without spin–orbit coupling, the static permittivity was typically 17% from the measured one and up to 68% (12 crystals), and no electronic permittivity under 10 was compared with a measurement."}, "notes": ["The indices and the reflectance, at normal incidence, hold well below the gap and above the vibrations, and the polarisability is by Clausius and Mossotti's relation. A single permittivity is a mean over directions, and the single index and the reflectance follow from the mean electronic permittivity. The principal indices are listed lowest first, and the birefringence is their spread.", "Tensors have x along a and y in the plane of a and b, and a Born tensor is that of the atom at its site's listed position, with a row for each direction of the field. An element's sites are numbered in the structure's order.", "The listed frequencies are harmonic, at Γ and transverse, with each degenerate set given once. Stability away from Γ wasn't calculated.", "The remaining notes are on the crystal's structure and ground state.", "With spin–orbit coupling a gap in r²SCAN is usually too narrow, so it needn't be nearer the real one than the gap without."], "values": {"static_permittivity": 11.8, "electronic_permittivity": 3.63, "ionic_permittivity": 8.13, "refractive_index": 1.9, "principal_refractive_indices": [1.825, 1.927, 1.959], "birefringence": 0.134, "reflectance_below_the_gap": 0.097, "electronic_polarisability_Å3_per_formula_unit": 14.1, "static_permittivity_tensor": [[10.4, 3.2, -0.9], [3.2, 11.4, 0.1], [-0.9, 0.1, 13.4]], "electronic_permittivity_tensor": [[3.45, 0.21, -0.03], [0.21, 3.72, 0.01], [-0.03, 0.01, 3.71]], "born_charges_e": [{"site": "Sr", "mean": 2.53, "tensor": [[2.81, -0.11, 0.03], [-0.17, 2.38, 0.01], [0.06, 0.06, 2.4]]}, {"site": "Bi", "mean": 3.91, "tensor": [[3.39, 0.83, -0.37], [1.05, 3.83, -0.17], [-0.34, 0.2, 4.49]]}, {"site": "As", "mean": 3.63, "tensor": [[3.23, 0.69, 0.2], [0.21, 3.88, 0.38], [0.02, -0.48, 3.78]]}, {"site": "O1", "mean": -1.73, "tensor": [[-2.03, 0.31, 0.11], [0.26, -1.75, -0.1], [0.14, 0.06, -1.42]]}, {"site": "O2", "mean": -1.97, "tensor": [[-1.82, -0.38, -0.52], [-0.51, -2.25, -0.8], [-0.52, -0.65, -1.84]]}, {"site": "O3", "mean": -2.13, "tensor": [[-2.09, -0.35, -0.2], [-0.07, -2.91, -0.23], [-0.24, -0.54, -1.39]]}, {"site": "O4", "mean": -2.11, "tensor": [[-1.42, -0.26, 0.1], [-0.11, -1.31, 0.3], [-0.07, 0.63, -3.61]]}, {"site": "O5", "mean": -2.12, "tensor": [[-2.07, -0.74, 0.65], [-0.67, -1.88, 0.6], [0.94, 0.71, -2.41]]}], "infrared_active_frequencies_cm-1": [85, 103, 113, 136, 144, 166, 180, 199, 214, 277, 314, 355, 382, 391, 402, 426, 518, 729, 816, 818, 839], "permittivity_that_each_adds": [0.56, 0.33, 0.38, 1.42, 0.77, 1.05, 0.45, 0.29, 0.36, 0.33, 0.44, 0.26, 0.14, 0.09, 0.4, 0.04, 0.29, 0.29, 0.09, 0.07, 0.07], "other_optical_frequencies_cm-1": [72, 79, 90, 103, 124, 130, 136, 163, 176, 181, 202, 222, 268, 314, 344, 398, 422, 433, 462, 555, 728, 800, 820, 848], "highest_polar_longitudinal_frequency_cm-1": 875}, "structure": {"cell": {"a": 5.859, "b": 7.063, "c": 7.11, "alpha": 105.67, "beta": 110.55, "gamma": 100.45}, "sites": [["Sr", "2i", 0.1816, 0.115, 0.3287], ["Bi", "2i", 0.4087, 0.7448, 0.9646], ["As", "2i", 0.1802, 0.656, 0.3672], ["O", "2i", 0.0433, 0.226, 0.6315], ["O", "2i", 0.0533, 0.4061, 0.2003], ["O", "2i", 0.2602, 0.9941, 0.969], ["O", "2i", 0.3716, 0.6666, 0.6154], ["O", "2i", 0.3885, 0.8006, 0.3034]], "relaxed_in": "r²SCAN", "starting_structure": "a guess, made by putting other elements into another crystal's structure, and relaxing or resizing it with learned potentials"}, "ground_state": {"method": "r²SCAN", "program": "dft", "energy_above_hull_meV_per_atom": 0, "magnetic_order": "none"}, "notes_on_the_results": {"notes": ["Of the 8.13 that the ions add to the mean permittivity, 1.42 comes from the vibration at 136 cm⁻¹ (kinetic energy 52% O, 17% Bi, 16% Sr and 14% As), 1.05 from that at 166 cm⁻¹ (61% Sr, 20% O and 18% As) and 0.77 from that at 144 cm⁻¹ (47% Sr, 28% O and 18% As). The lowest vibration that adds 0.1 or more is at 85 cm⁻¹ (48% Bi, 25% Sr, 15% O and 12% As), and adds 0.56. The polar vibrations' mean frequency, weighted by what each adds and taken over inverse squares, is 155 cm⁻¹.", "The lowest optical vibration's kinetic energy is 57% Bi, 19% Sr, 12% As and 11% O, and the highest one's 83% O and 17% As.", "The structure's symmetry forbids piezoelectricity.", "The remaining notes are on the crystal's structure and ground state.", "Without spin–orbit coupling, a wide gap in r²SCAN of an oxide of Bi is typically within about 10% of the measured edge of absorption."]}, "run_times": {"this_property": ["r²SCAN DFPT Γ-point phonons, permittivity and Born charges with their ground state (16 atoms, 36 k-points, further k-points of its own for the field's response): 42 s on 16 vCPUs (AMD EPYC)."]}}